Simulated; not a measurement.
{"material": "amorphous Ga₆₀Sn₄₀ oxide", "nominal_atomic_percent": {"Ga": 22.22, "O": 62.96, "Sn": 14.81}, "how_its_cells_were_made": "The learned potential PET-MAD-S 1.6 cooled 6 melts of about 99 atoms (starting temperature 3300 to 3900 K) at 73 to 85 K/ps, with its pressure corrected to DFT's, to 45% of their starting temperature, and then to 300 K in a few ps. VASP, in r²SCAN+rVV10 without spin, then relaxed each glass's atoms and volume at 0 K. Springs kept the hot anions from pairing. So fast a quench leaves more disorder than a real glass has, and the composition may really crystallise or unmix.", "cell": "Number 4 of 6. One cell's values scatter about the glass's.", "atoms_in_the_cell": {"Ga": 22, "O": 63, "Sn": 15}, "structure": {"method": "A learned potential's quench, last relaxed in r²SCAN+rVV10 by our DFT code.", "cubic_cell_side_angstrom": 10.667, "positions_angstrom": {"Ga": [[0.25, 1.02, 3.02], [0.37, 10.63, 5.95], [8.27, 0.13, 10.2], [10.04, 3.16, 0.19], [1.74, 6.87, 9.44], [5.28, 10.52, 9.31], [10.58, 8.53, 3.83], [4.76, 0.87, 2.97], [6.67, 5.81, 4.65], [6.68, 5.0, 7.78], [8.87, 7.81, 6.38], [4.38, 6.93, 8.31], [2.79, 9.69, 4.37], [4.72, 4.93, 10.26], [10.28, 9.21, 8.51], [3.59, 1.83, 0.56], [2.75, 9.74, 8.19], [0.68, 0.36, 10.57], [2.1, 3.31, 9.36], [4.58, 4.16, 2.43], [0.76, 3.3, 5.29], [3.68, 4.29, 6.45]], "O": [[4.28, 0.14, 7.75], [3.32, 5.44, 2.47], [4.93, 5.6, 7.05], [1.21, 9.9, 9.18], [3.98, 2.41, 2.32], [9.06, 0.53, 3.1], [0.36, 8.73, 6.79], [9.61, 8.29, 2.38], [3.05, 8.51, 2.93], [4.05, 10.66, 1.52], [6.75, 9.33, 3.11], [1.03, 0.15, 1.67], [8.19, 3.52, 3.61], [9.67, 9.57, 10.37], [8.0, 1.61, 5.76], [1.27, 5.63, 7.93], [9.98, 6.33, 6.35], [8.45, 3.68, 8.48], [3.39, 6.09, 9.66], [8.26, 3.51, 0.63], [10.23, 5.65, 1.27], [1.17, 7.32, 4.39], [5.58, 4.33, 3.99], [10.42, 3.35, 6.88], [0.27, 4.68, 4.23], [5.57, 8.27, 7.77], [2.75, 5.73, 5.61], [7.51, 1.27, 8.83], [9.85, 1.44, 10.15], [2.63, 7.84, 7.93], [3.34, 3.7, 10.66], [5.26, 7.02, 4.22], [5.83, 6.37, 9.47], [2.6, 3.05, 5.33], [3.49, 8.41, 5.51], [7.29, 1.08, 0.84], [9.23, 9.16, 5.04], [10.52, 7.21, 9.35], [5.75, 3.88, 8.93], [0.38, 4.04, 9.65], [0.98, 10.01, 4.21], [6.49, 1.44, 3.52], [10.25, 2.75, 2.05], [3.86, 0.49, 4.53], [9.99, 0.34, 7.42], [0.25, 1.59, 4.8], [8.53, 8.74, 7.95], [2.1, 0.1, 6.6], [6.77, 9.61, 9.92], [5.21, 7.61, 1.23], [5.07, 1.49, 10.14], [6.32, 10.17, 5.74], [5.75, 4.16, 0.96], [1.71, 7.82, 0.46], [3.88, 9.33, 9.79], [7.82, 6.17, 3.16], [7.24, 7.29, 5.72], [2.05, 1.6, 10.19], [8.07, 7.42, 0.37], [2.99, 3.11, 7.79], [5.07, 2.76, 6.22], [7.28, 4.58, 6.01], [8.11, 6.14, 8.25]], "Sn": [[3.52, 1.51, 6.41], [1.32, 6.97, 6.4], [3.22, 6.73, 3.91], [8.94, 2.0, 7.52], [10.17, 7.61, 0.63], [6.66, 2.93, 5.02], [7.74, 10.47, 4.45], [9.94, 5.07, 8.03], [7.22, 7.77, 9.18], [3.56, 8.73, 1.01], [6.99, 7.71, 2.05], [8.2, 2.12, 2.23], [5.53, 8.4, 5.76], [9.54, 4.9, 2.93], [6.72, 2.71, 10.18]]}}, "density": {"method": "The volume that VASP's r²SCAN+rVV10 gave after the learned potential's quench.", "known_error": "It was 4% from the measured density (root mean square) in 45 oxide glasses and dense films.", "g_per_cm3": 5.91}, "thermal_conductivity": {"method": "Calculated by the harmonic theory of Allen and Feldman, in r²SCAN+rVV10 without spin, by our plane-wave PAW DFT code. That relaxed the cell's atoms again at its volume, to 0.003 eV/Å, and found its force constants by perturbation theory, at 500 eV and Γ. They were interpolated to 4×4×4 wavevectors, with the long-ranged forces of the Born charges. A mode's diffusivity sums its couplings to the others by the heat flux, and we gave that sum's delta function a Gaussian's standard deviation of 1.1 meV, which is four spacings of the lower half of the modes. The modes have Bose–Einstein statistics, and the structure is frozen at every temperature. Anharmonicity, the long free paths of sound waves, any electrons' heat and a film's interfaces are left out.", "known_error": "It usually reads low, and it failed its check on films. For about 55 bulk oxide glasses at room temperature, it gave a median 0.8 of the measured value, and 0.65 to 1.1 for eight in ten. About a quarter of those were measured as diffusivities, which we multiplied by our own heat capacities. For 19 oxide and nitride films the median was 0.8 too, but that range was 0.5 to 1.6, and it predicted the changes between one laboratory's films no better than assuming none. In–Zn and In–Ga–Zn oxides read 0.45 to 0.75, and no oxide of Hf or Zr could be checked. Other temperatures are nearly unchecked, and the cold values can be much lower still, as Si₃N₄'s was at 100 K.", "at_300_k_w_per_m_k": 0.817, "along_x_y_and_z_at_300_k_w_per_m_k": [0.831, 0.831, 0.788], "by_temperature_w_per_m_k": {"100 K": 0.442, "150 K": 0.591, "200 K": 0.694, "250 K": 0.766, "300 K": 0.817, "400 K": 0.88, "500 K": 0.915, "600 K": 0.936}}, "dielectric_response": {"method": "Perturbation theory in r²SCAN+rVV10 by our DFT code, on a shifted 2×2×2 mesh, with the ions' part from the harmonic modes at Γ. One soft mode can dominate that part in a cell.", "known_error": "These weren't themselves checked against measurements. In 356 oxide cells both constants were a median 2% above those of a method in VASP, whose static constant erred by about 25% against measured oxides. That one was 1.6 to 1.8 times too high for five of nine films with much La or Zr, and only 0.4 to 0.6 of the four highest measured constants, those of Nb₂O₅, SrTa₂O₆, LaLuO₃ and a bismuth borate.", "electronic_dielectric_constant": 3.95, "static_dielectric_constant": 14.5, "mean_born_charges_e": {"Ga": 3.03, "O": -2.02, "Sn": 4.06}}, "run_times": ["r²SCAN+rVV10 relaxation, perturbation theory with a field and Allen–Feldman sums in our DFT code (100 atoms): 567 s on 16 vCPUs (AMD EPYC)."]}